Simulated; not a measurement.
{"formula": "Ba2Pt6GaSb", "space_group": "C2/m", "property": "relaxed structure and formation energy", "method": {"name": "r²SCAN", "program": "our DFT code", "known_error": "On alloys and other crystals with few anions or none in our tests, it missed measured formation enthalpies by 0.05 eV per atom and volumes by 1.5% on average. Its competing phases and elements may have used any of our builds. Put on one zero, their energies agreed within 0.13 meV per atom in nine of ten, but about one magnetic run in fifty ended in another state."}, "notes": ["A learned potential took the relaxation's first steps, and DFT finished it. No distortion of lower symmetry was looked for, except any that an order of spins or orbitals brings, so the crystal may be unstable against one.", "The values with spin–orbit coupling rest on a further run, with no atom moved. All the others leave it out. In our tests on six compounds, our DFT code and VASP differed by 0.01 eV per atom on average in the coupling's effect on the formation energy.", "The hull is built from a list of measured and predicted phases of these elements, in the same method. Most of those were relaxed by a learned potential and then loosely by DFT, which in a few left the potential's cell as it was.", "In our tests the cohesive energies of 22 transition metals missed by 0.4 eV per atom on average, and a compound carries its elements' errors in proportion.", "The states at the Fermi level are averaged over about 0.1 eV.", "A label such as Pt1 counts that element's sites, in the structure's order.", "Our list of phases has no other structure of this formula, so none was compared."], "structure": {"cell": {"a": 12.662, "b": 5.662, "c": 8.608, "beta": 131.72}, "sites": [["Ba", "4i", 0.2565, 0, 0.6997], ["Pt", "4i", 0.2452, 0, 0.1183], ["Pt", "8j", 0.0332, 0.2432, 0.7848], ["Ga", "2a", 0, 0, 0], ["Sb", "2d", 0, 0.5, 0.5]], "relaxed_in": "r²SCAN", "before_relaxation": {"source": "a calculated one from the Alexandria database", "space_group": "C2/m", "cell": {"a": 12.762, "b": 5.729, "c": 8.664, "beta": 131.62}, "sites": [["Ba", "4i", 0.2565, 0, 0.7021], ["Pt", "4i", 0.2455, 0, 0.1148], ["Pt", "8j", 0.032, 0.2427, 0.7828], ["Ga", "2a", 0, 0, 0], ["Sb", "2d", 0, 0.5, 0.5]]}}, "values": {"formation_energy_eV_per_atom": -0.76, "energy_above_hull_meV_per_atom": 51, "cohesive_energy_eV_per_atom": 5.11, "band_gap_eV": 0.0, "states_at_fermi_level_per_eV_per_atom": 0.31, "unenhanced_sommerfeld_coefficient_mJ_per_K2_per_mol_of_atoms": 0.74, "density_g_per_cm3": 11.8, "volume_Å3_per_atom": 23.03, "magnetic_order": "none", "formation_energy_with_spin_orbit_eV_per_atom": -0.714, "band_gap_with_spin_orbit_eV": 0.0, "states_at_fermi_level_with_spin_orbit_per_eV_per_atom": 0.32, "dimensions_of_bonding": 3, "is_polar": false, "nearest_neighbours_Å": {"Pt–Ga": 2.54, "Pt–Sb": 2.63, "Ba–Pt": 3.24}, "neighbours": {"Ba": "11 Pt at 3.24 to 3.70 Å, 2 Ga at 3.69 Å and 2 Sb at 3.75 Å [1 more Sb at 4.42 Å]", "Pt1": "1 Ga at 2.54 Å, 4 Pt (2 at 2.66 and 2 at 2.75 Å), 1 Sb at 2.66 Å and 3 Ba (2 at 3.24 and 1 at 3.70 Å) [2 more Pt at 3.54 Å]", "Pt2": "1 Ga at 2.56 Å, 1 Sb at 2.63 Å, 4 Pt (1 at 2.66, 2 at 2.75 and 1 at 2.91 Å) and 4 Ba (1 at 3.39, 1 at 3.52 and 2 at 3.63 Å)", "Ga": "6 Pt (2 at 2.54 and 4 at 2.56 Å) and 4 Ba at 3.69 Å", "Sb": "6 Pt (4 at 2.63 and 2 at 2.66 Å) and 4 Ba at 3.75 Å [2 more Ba at 4.42 Å]"}, "lowest_mixture_of_other_formulas": [{"formula": "BaPt4Ga", "space_group": "P6/mmm", "share_of_atoms": 0.6, "formation_energy_eV_per_atom": -0.76, "structure_is_from": "our own calculations"}, {"formula": "BaPtSb", "space_group": "P-6m2", "share_of_atoms": 0.18, "formation_energy_eV_per_atom": -1.094, "structure_is_from": "the Materials Project"}, {"formula": "BaPt5", "space_group": "P6/mmm", "share_of_atoms": 0.12, "formation_energy_eV_per_atom": -0.566, "structure_is_from": "the Materials Project"}, {"formula": "BaPt2Sb2", "space_group": "C2/m", "share_of_atoms": 0.1, "formation_energy_eV_per_atom": -0.897, "structure_is_from": "our own calculations"}], "energy_above_that_mixture_meV_per_atom": 51}, "notes_on_the_results": {"notes": ["The formation energy is relative to bcc Ba, fcc Pt, α-Ga and rhombohedral Sb.", "No lower state came from starting with parallel spins."]}, "run_times": {"relaxation_and_ground_state": ["The learned potential PET-MAD, first guess at the structure, which DFT may not use (10 atoms): 13 s on 4 vCPUs (AMD EPYC).", "Our DFT code, r²SCAN single point, 2 runs (10 atoms): 17 s (160 k-points, light settings) and 22 s (45 k-points, spin-polarised) on 4 vCPUs (Intel Xeon).", "Our DFT code, r²SCAN single point, 3 runs (10 atoms): from 8 s to 19 s (both of those: 160 k-points, spin-polarised, light settings) on 16 vCPUs, summing to 37 s.", "Our DFT code, r²SCAN relaxation (10 atoms, 180 k-points, 6 steps): 9 s on 16 vCPUs (AMD EPYC).", "Our DFT code, r²SCAN single point with band energies (10 atoms, 200 k-points, bands at 300 k-points): 30 s on 16 vCPUs (Intel Xeon).", "Our DFT code, r²SCAN single point with density of states (10 atoms, 75 k-points, 600-point k-mesh for the density of states): 17 s on 16 vCPUs (Intel Xeon).", "Our DFT code, r²SCAN+SOC single point with density of states (10 atoms, 75 k-points, 600-point k-mesh for the density of states): 29 s on 16 vCPUs (AMD EPYC).", "Together these used 36 vCPU-minutes."]}}